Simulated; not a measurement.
{"formula": "Yb2(CN2)3", "space_group": "R-3c", "property": "band gap and magnetic moments under pressure", "method": {"name": "r²SCAN, from cells of slightly less and more volume with the shape and atoms relaxed, at 0 K", "program": "dft", "known_error": "In our tests of r²SCAN on nine mostly stiff crystals without moments, the gap's dE/d ln V was on average 1.0 eV from the measured one and its dE/dP 7 meV per GPa, though a soft crystal's error per GPa can be many times that, and those tests say nothing of a magnet's slopes."}, "notes": ["The slopes leave out spin–orbit coupling, which can change them.", "The remaining notes are on the crystal's structure and ground state.", "r²SCAN binds trivalent Yb too weakly, by about 0.6 eV for each Yb atom beyond its usual error, and divalent YbCl₂ by 0.4, in our tests against measurement. It also puts Yb's filled 4f levels too high, which narrows the gap of a compound of divalent Yb or closes it.", "Beside the open 4f shell of trivalent Ce, Eu or Yb, the gap in r²SCAN usually opens at the 4f levels, and was 4 to 8 times too narrow in our tests on five oxides.", "r²SCAN can choose the wrong magnetic order, or give one to a crystal that really has none."], "caution": "Some of these results are doubtful; see the notes after them.", "structure": {"cell": {"a": 6.293, "c": 29.728}, "sites": [["Yb", "12c", 0, 0, 0.1641], ["C", "18e", 0.2968, 0, 0.25], ["N", "36f", 0.0049, 0.4076, 0.9557]], "relaxed_in": "r²SCAN", "starting_structure": "a calculated one from the Materials Project"}, "values": {"gap_slope_with_pressure_meV_per_GPa": 6.8, "gap_slope_with_log_volume_eV": -0.42, "least_direct_gap_slope_with_log_volume_eV": -0.3, "log_moment_slope_with_log_volume": 0.09, "hydrostatic_bulk_modulus_GPa": 61.6}, "ground_state": {"method": "r²SCAN", "program": "dft", "energy_above_hull_meV_per_atom": 0, "band_gap_eV": 0.35, "band_gap_with_spin_orbit_eV": 0.33, "magnetic_order": "ferromagnetic", "kind_of_order_is_decided_in_this_method": false}, "notes_on_the_results": {"notes": ["With 1% less and more volume (steps of 0.01 in ln V), and the shape and atoms relaxed, in the same magnetic order, the pressure changes by +0.62 and −0.61 GPa, which is a bulk modulus of 61.6 GPa. Each 1% of volume changes a by 0.51% and c by −0.02%.", "The r²SCAN gap changes by +4 meV when squeezed and by −4 meV when stretched, so dE/d ln V is −0.42 eV and dE/dP is 6.8 meV per GPa.", "The least direct gap changes by +3 meV when squeezed and by −3 meV when stretched, so its dE/d ln V is −0.30 eV and its dE/dP is 4.8 meV per GPa.", "The integral of the spin density's size, which is 0.19 μB per atom, changes by −0.09% when squeezed and by +0.09% when stretched, so d ln m/d ln V is 0.09. The net moment doesn't change.", "Its elastic constants didn't settle whether the structure is mechanically stable, and these results are for it with its symmetry kept.", "A slope of under 1 eV in the volume is within the method's error, so even its sign is unsure.", "The remaining notes are on the crystal's structure and ground state.", "Learned potentials relaxed some other structures of this formula and put them higher, and DFT didn't calculate them, so one may still be lower.", "A distortion to a lower symmetry strains the crystal by up to 0.2% and shifts atoms by up to 0.02 Å, which is averaged out in the structure that is given."]}, "run_times": {"this_property": ["r²SCAN relaxation in a fixed cell, with its SCF unconverged, 7 runs (22 atoms, 108 k-points, spin-polarised): 3.3 to 4.3 min each on 16 vCPUs (AMD EPYC), summing to 26 min.", "r²SCAN relaxation in a fixed cell, 7 runs (22 atoms, 108 k-points, spin-polarised): from 4.8 min (1 step) to 13 min (6 steps) on 32 vCPUs (AMD EPYC), summing to 59 min.", "r²SCAN single point with band energies, 3 runs (22 atoms, 108 k-points, bands at 42 k-points, spin-polarised): 38 to 51 s each on 16 vCPUs (AMD EPYC), summing to 2.2 min.", "Together these used 39 vCPU-hours."]}}